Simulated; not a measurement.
{"formula": "CeCuAsH", "space_group": "P-3m1", "property": "orbital make-up of the electronic states", "method": {"name": "r²SCAN, with Löwdin's projections of the states", "program": "our DFT code", "known_error": "In our tests on 61 crystals, our DFT code and VASP agreed within 0.05 eV on a centre and 1 point on a share nine times in ten, but another choice of orbitals often changes a share by 10 to 60% of itself, and typically moves a centre by 0.1 eV, or by 0.3 for an early metal's d and 0.7 for a metal's p."}, "notes": ["Our DFT code projects the states on free atoms' orbitals, made orthogonal by Löwdin's method, and our own script averages over energy, so counts and shares are approximate.", "A shell's centre is the mean energy of the middle 80% of its filled states, over all its element's atoms, and its marks are the means around their 10% and 90% points. Its count includes its share of the bonds, so a formally empty shell has one too.", "Energies are from the Fermi level, and states are counted down to −12 eV, or −17 for Ce 5d, As 4s and As 4p. A shell may have gaps between its marks, so its centre is a mean and needn't be a level. Weight in a distant band can pull a mark far out, and the centre too.", "Densities of states are of both spins, and are converged to about 5%, except beside narrow peaks and in dips. Those at the Fermi level are averaged over about 0.1 eV, so beside a steep edge they take in its tail.", "The rest of the states lies in shells that aren't named, such as most elements' outer s, or in no orbital, as between the atoms. Most metals' empty p shells aren't projected on, so their neighbours' counts and shares take in part of that weight.", "The d shell of Ce is wide enough to take in part of the neighbours' states, so its weight in the filled states and at the Fermi level can be too high.", "These states are calculated without spin–orbit coupling, which would split Ce 4f.", "The remaining notes are on the crystal's structure and ground state.", "r²SCAN leaves the 4f electron of trivalent Ce at the Fermi level, which can make an insulator a metal. A partly filled 4f shell has several states in r²SCAN, and a calculation can end in one that is up to 0.1 eV per atom above the lowest.", "r²SCAN can give a metal moments that are too large, or that the real one lacks, and can choose the wrong order."], "caution": "The crystal's structure or ground state is in some doubt; see the notes after the results.", "values": {"filled_shells": {"Ce 5d": {"electrons_per_atom": 2.1, "centre_eV": null, "lower_mark_eV": null, "upper_mark_eV": -1.2}, "Ce 4f": {"electrons_per_atom": 1.2, "centre_eV": -0.33, "lower_mark_eV": -2.1, "upper_mark_eV": 0.0}, "Cu 3d": {"electrons_per_atom": 9.7, "centre_eV": -3.47, "lower_mark_eV": -4.7, "upper_mark_eV": -2.1}, "As 4s": {"electrons_per_atom": 1.5, "centre_eV": -11.33, "lower_mark_eV": -11.7, "upper_mark_eV": -8.5}, "As 4p": {"electrons_per_atom": 3.9, "centre_eV": -3.21, "lower_mark_eV": -5.3, "upper_mark_eV": -1.3}, "H 1s": {"electrons_per_atom": 1.2, "centre_eV": -5.17, "lower_mark_eV": -6.8, "upper_mark_eV": -1.7}}, "states_at_the_fermi_level_per_eV_per_atom": null, "mean_states_per_eV_per_atom_in_ranges_from_the_fermi_level": {"−1.5 to 0 eV": 0.42, "−0.3 to 0 eV": 0.83, "0 to 0.3 eV": 0.039, "0 to 1.5 eV": 0.96}, "shares_at_the_fermi_level_percent": {"Ce 4f": 94, "Ce 5d": 3, "Cu 3d": 1, "As 4p": 1, "the rest": 1}, "states_at_the_fermi_level_per_eV_per_atom_of_its_element": null}, "structure": {"cell": {"a": 4.135, "c": 8.821}, "sites": [["Ce", "1a", 0, 0, 0], ["Ce", "1b", 0, 0, 0.5], ["Cu", "2d", "1/3", "2/3", 0.2347], ["As", "2d", "1/3", "2/3", 0.7134], ["H", "2d", "1/3", "2/3", 0.0485]], "relaxed_in": "r²SCAN", "starting_structure": "a calculated one, made by putting other elements into a structure from the Materials Project or the Crystallography Open Database and relaxing it with the learned potential PET-OMat"}, "ground_state": {"method": "r²SCAN", "program": "our DFT code", "energy_above_hull_meV_per_atom": 0, "magnetic_order": "ferromagnetic", "kind_of_order_is_decided_in_this_method": false}, "notes_on_the_results": {"notes": ["Part of Ce 5d lies far down, among the s bands, which pull its lower mark down to −8.6 eV, and can pull its centre too, which comes out at −3.43 eV, so neither is given as a value.", "No value is given for the states at the Fermi level, since the states vary too steeply with energy there for an average to describe them.", "Within 1.5 eV of the Fermi level the density of states, per eV and atom and averaged over about 0.1 eV, is highest (2.70) at the upper end of that range. Within 1.5 eV of the Fermi level it is lowest (0.049) at −0.45 eV.", "The remaining notes are on the crystal's structure and ground state.", "The magnetic order is undecided, since the lowest states are too close to rank with confidence.", "The magnetic order is in doubt, since the runs that ranked the orders may have filled the orbitals differently.", "The ground state's bands, in r²SCAN, touch or overlap only slightly, and that functional can close a real gap."]}, "run_times": {"this_property": ["Our DFT code, r²SCAN single point with density of states (8 atoms, 400 k-points, 2,592-point k-mesh for the density of states, spin-polarised): 30 s on 16 vCPUs (AMD EPYC)."]}}